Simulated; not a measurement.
{"formula": "CrOF", "space_group": "P2_1/c", "property": "magnetic ordering temperature, exchange couplings and magnons", "method": {"name": "r²SCAN+U (U = 1 eV on Cr) fit to collinear orders' energies, with a classical Monte Carlo", "program": "The DFT code and UppASD 6.0.2", "known_error": "On oxides and fluorides with a U it was mostly too low, and came within a quarter of the measured ordering temperature for 7 of 9 in our first test but only 1 of 11 in a second, where it gave 0.1 to 2 times the measured one, and it was far too high for a ferromagnetic iodide."}, "notes": ["The couplings are from the energies of collinear orders, with the relaxed crystal held. 26 runs were made, in cells of up to 24 atoms. The k-meshes have 36 to 72 points.", "The magnons are from linear spin-wave theory without anisotropy.", "The Curie–Weiss temperature is much rougher than an ordering temperature, and can have the wrong sign where couplings compete.", "A coupling's neighbours are the number of such pairs that an atom of its first site has, on average.", "With the same couplings, quantum spins S would have mean-field and Curie–Weiss temperatures (S + 1)/S times as large as these classical ones.", "With a U the couplings and magnons may still be too strong. Classical spins order too low, which can hide that in the temperature.", "The remaining notes are on the crystal's structure and ground state.", "In our tests on oxides, the gap in r²SCAN with a U missed measured ones by 0.5 eV on average, and was about as often too wide as too narrow.", "r²SCAN+U can choose the wrong magnetic order, or give one to a crystal that really has none."], "caution": "Some of these results are doubtful; see the notes after them.", "structure": {"cell": {"a": 5.02, "b": 4.498, "c": 5.529, "beta": 91.33}, "sites": [["Cr", "4e", 0.2259, 0.0157, 0.3535], ["O", "4e", 0.0826, 0.2238, 0.6172], ["F", "4e", 0.4199, 0.7439, 0.1125]], "relaxed_in": "r²SCAN+U (U = 1 eV on Cr)", "starting_structure": "a calculated one from the Materials Project"}, "values": {"neel_temperature_K": 41, "mean_field_temperature_K": 101, "curie_weiss_temperature_K": -75, "model_keeps_the_order": true, "magnon_bandwidth_meV": 20, "fastest_magnon_speed_km_per_s": 5.4, "slowest_magnon_speed_km_per_s": 0.41, "mean_spins_with_what_they_induce_μB": {"Cr": 3.0}, "chief_couplings": [{"pair": "Cr–Cr", "distance_Å": 2.82, "neighbours": 1, "spins": "opposed", "J_meV": -9.7}, {"pair": "Cr–Cr", "distance_Å": 3.16, "neighbours": 1, "spins": "opposed", "J_meV": -0.14}, {"pair": "Cr–Cr", "distance_Å": 3.37, "neighbours": 2, "spins": "parallel", "J_meV": 1.6}, {"pair": "Cr–Cr", "distance_Å": 3.48, "neighbours": 2, "spins": "opposed", "J_meV": -7.9}, {"pair": "Cr–Cr", "distance_Å": 3.65, "neighbours": 2, "spins": "opposed", "J_meV": 1.3}, {"pair": "Cr–Cr", "distance_Å": 3.75, "neighbours": 2, "spins": "parallel", "J_meV": 0.27}, {"pair": "Cr–Cr", "distance_Å": 4.48, "neighbours": 1, "spins": "opposed", "J_meV": 0.28}, {"pair": "Cr–Cr", "distance_Å": 4.5, "neighbours": 2, "spins": "parallel", "J_meV": -0.22}, {"pair": "Cr–Cr", "distance_Å": 4.83, "neighbours": 1, "spins": "opposed", "J_meV": -0.38}, {"pair": "Cr–Cr", "distance_Å": 5.02, "neighbours": 2, "spins": "parallel", "J_meV": 0.12}, {"pair": "Cr–Cr", "distance_Å": 5.19, "neighbours": 1, "spins": "opposed", "J_meV": -0.18}, {"pair": "Cr–Cr", "distance_Å": 5.38, "neighbours": 1, "spins": "opposed", "J_meV": 0.42}, {"pair": "Cr–Cr", "distance_Å": 5.47, "neighbours": 2, "spins": "parallel", "J_meV": -0.22}, {"pair": "Cr–Cr", "distance_Å": 5.53, "neighbours": 2, "spins": "parallel", "J_meV": 0.07}, {"pair": "Cr–Cr", "distance_Å": 5.59, "neighbours": 2, "spins": "parallel", "J_meV": 0.05}, {"pair": "Cr–Cr", "distance_Å": 6.05, "neighbours": 2, "spins": "opposed", "J_meV": 0.17}]}, "ground_state": {"method": "r²SCAN+U", "program": "dft", "energy_above_hull_meV_per_atom": 69, "magnetic_order": "antiferromagnetic"}, "notes_on_the_results": {"notes": ["They are fitted to E = −Σ J e·e over pairs of unit vectors, so a positive J favours parallel spins. There are 16 couplings, out to 6.1 Å, which take in those of longer bonds. The fit has no separate term for 2 bonds within that reach, the shortest at 5.43 Å, so their couplings are either missing or taken in by others. The fit misses the energies by 0.07 meV per spin, where those energies span 24 meV per spin.", "All of one atom's couplings add up to: Cr +26.0 meV. In such a sum each counts as positive where it favours this order. In the model, parallel spins lie 23 meV per spin above this order, with the structure held.", "In the model this order is stable against every small turn, so no spiral, canting or other order lies lower.", "In one direction its order has next to no stiffness, since its layers or chains are hardly coupled or since couplings cancel, and a lone layer or chain of such spins never quite orders. So the Monte Carlo's figure is only an estimate: the temperature at which the order spreads across the finite sample that was simulated, or across one of its layers. Whether and where the real crystal orders would depend on its anisotropy and on quantum fluctuations, which are left out.", "The remaining notes are on the crystal's structure and ground state.", "Another structure of this formula, one from the Materials Project in space group Pmmn, lies 34 meV per atom below the crystal."]}, "run_times": {"this_property": ["r²SCAN+U single point, 16 runs (spin-polarised): from 14 s (12 atoms, 72 k-points) to 30 s (24 atoms, 40 k-points) on 4 vCPUs (Intel Xeon), summing to 5.7 min.", "r²SCAN+U single point, 10 runs (24 atoms, spin-polarised): from 7 s to 19 s (both of those: 36 k-points) on 16 vCPUs, summing to 1.9 min.", "UppASD, classical Heisenberg Monte Carlo temperature scan with the model's ground state and spin waves (4 spins and 52 couplings per cell, supercells of some thousands of spins): 25 s on 16 vCPUs (AMD EPYC).", "Together these used 60 vCPU-minutes."]}}